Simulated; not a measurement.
{"formula": "Y2Ni2Si2C", "space_group": "C2/m", "property": "plasma frequency and Fermi velocity", "method": {"name": "r²SCAN", "program": "The DFT code and BoltzTraP2 26.3.1", "known_error": "In our tests on 28 metals, its plasma frequencies missed the measured ones by 13% in the median and were mostly too high, most of all in the magnets Fe and FeSn, at 1.7 and 2.6 times the measured."}, "notes": ["BoltzTraP2 interpolated the bands from 1440 irreducible k-points. The sums over the Fermi surface are at 300 K, without spin–orbit coupling. The plasma frequency is Drude's, unscreened. All electrons are taken to have one mean free path λ, which isn't calculated. Correlations that make electrons heavier are left out."], "structure": {"cell": {"a": 10.451, "b": 3.898, "c": 6.781, "beta": 128.44}, "sites": [["Y", "4i", 0.4369, 0, 0.1693], ["Ni", "4i", 0.2026, 0, 0.3018], ["Si", "4i", 0.1534, 0, 0.6004], ["C", "2a", 0, 0, 0]], "relaxed_in": "r²SCAN", "starting_structure": "a calculated one from the Alexandria database"}, "values": {"plasma_frequency_eV": 3.73, "rms_fermi_velocity_1e5_m_per_s": 3.68, "resistivity_times_mean_free_path_1e-16_ohm_m2": 14.2, "lowest_plasma_frequency_eV": 2.86, "highest_plasma_frequency_eV": 4.54, "resistivity_times_mean_free_path_along_best_axis_1e-16_ohm_m2": 10.7, "resistivity_times_mean_free_path_along_worst_axis_1e-16_ohm_m2": 21.3}, "ground_state": {"method": "r²SCAN", "program": "dft", "energy_above_hull_meV_per_atom": 92, "magnetic_order": "none"}, "notes_on_the_results": {"notes": ["The plasma frequency is 4.54 eV at 2° from the normal to the bc plane, 3.58 along b and 2.86 at 2° from c, with a root mean square of 3.73. On their own k-mesh, these sums have 0.61 states per eV and atom at the Fermi level.", "The resistivity times λ is 10.7 × 10⁻¹⁶ Ω m² at 3° from the normal to the bc plane, 14.0 along b and 21.3 at 3° from c, with a harmonic mean of 14.2."]}, "run_times": {"this_property": ["r²SCAN single point with band energies, 5 runs (7 atoms, 400 k-points): from 6 s to 36 s (both of those: bands at 320 k-points) on 16 vCPUs, summing to 1.7 min.", "BoltzTraP2, band interpolation and Boltzmann transport, 3 runs (7 atoms, 5 bands): from 4 s (186 irreducible k-points) to 9 s (1,440 irreducible k-points) on 4 vCPUs (AMD EPYC), summing to 18 s.", "Together these used 29 vCPU-minutes."]}}